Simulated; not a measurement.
{"formula": "Tl2BaSnTe4", "space_group": "I-42m", "property": "effective masses", "method": {"name": "r²SCAN+rVV10 without spin–orbit coupling or phonons, as the bare bands' conductivity masses, averaged over each edge's carriers at 300 K", "program": "The DFT code and BoltzTraP2 26.3.1", "known_error": "In our tests against HSE06 with spin–orbit coupling, r²SCAN's mean masses were 8% off for the electrons of 12 semiconductors and 13% off for the holes of nine, which were mostly too light."}, "notes": ["A carrier's mass is the harmonic mean over directions.", "The distance to the next band is the least at one k-point, among the states within 0.1 eV of the edge.", "Spin–orbit coupling on its heavy atoms can change the masses markedly.", "Coordinates of k are in the reciprocal axes of the conventional cell.", "The remaining notes are on the crystal's structure and ground state.", "Without spin–orbit coupling, a narrow gap in r²SCAN+rVV10 of a compound of Sb, Te, Hg or Tl can be too wide as well as too narrow.", "With spin–orbit coupling a gap in r²SCAN+rVV10 is usually too narrow, so it needn't be nearer the real one than the gap without."], "values": {"electron_mass_mₑ": 0.73, "electron_masses_by_direction_mₑ": {"in the ab plane": 0.71, "along c": 0.76}, "electron_density_of_states_mass_mₑ": 1.9, "effective_density_of_conduction_states_at_300_K_per_cm3": 6.8e+19, "conduction_bottom_at": "near k = (0.72, 0, 0)", "distance_to_the_next_conduction_band_eV": 0.75, "hole_mass_mₑ": 0.43, "hole_masses_by_direction_mₑ": {"in the ab plane": 0.31, "along c": 2.4}, "hole_density_of_states_mass_mₑ": 0.53, "effective_density_of_valence_states_at_300_K_per_cm3": 9.8e+18, "valence_top_at": "zone-boundary point k = (0, 0, 1)", "distance_to_the_next_valence_band_eV": 0.64}, "structure": {"cell": {"a": 8.186, "c": 8.383}, "sites": [["Tl", "4c", 0, 0.5, 0], ["Ba", "2a", 0, 0, 0], ["Sn", "2b", 0, 0, 0.5], ["Te", "8i", 0.1977, 0.1977, 0.308]], "relaxed_in": "r²SCAN+rVV10", "starting_structure": "a calculated one, made by putting other elements into a structure from the Materials Project or the Crystallography Open Database and relaxing it with the learned potential PET-OMat"}, "ground_state": {"method": "r²SCAN+rVV10", "program": "dft", "energy_above_hull_meV_per_atom": 0, "magnetic_order": "none"}, "run_times": {"this_property": ["r²SCAN+rVV10 single point with band energies, 2 runs (8 atoms, 5×5×5 k-mesh): 17 s (bands at 1 k-point) and 27 s (bands at 27 k-points) on 4 vCPUs (Intel Xeon).", "r²SCAN+rVV10 single point with band energies, 5 runs (8 atoms, 5×5×5 k-mesh): from 10 s (bands at 249 k-points) to 40 s (bands at 156 k-points) on 16 vCPUs, summing to 1.8 min.", "BoltzTraP2, band interpolation and Boltzmann transport (8 atoms, 2 bands, 640 irreducible k-points): 10 s on 4 vCPUs (Intel Xeon).", "Together these used 33 vCPU-minutes."]}}